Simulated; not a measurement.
{"formula": "La8PdSn2", "space_group": "C2/m", "property": "relaxed structure and formation energy", "method": {"name": "r²SCAN", "program": "dft", "known_error": "On alloys and other crystals with few anions or none in our tests, it missed measured formation enthalpies by 0.05 eV per atom and volumes by 1.5% on average. Its competing phases and elements may have used any of our builds. Put on one zero, their energies agreed within 0.13 meV per atom in nine of ten, but about one magnetic run in fifty ended in another state."}, "notes": ["The values with spin–orbit coupling rest on a further run, with no atom moved. All the others leave it out.", "The hull is built from a list of measured and predicted phases of these elements, in the same method. Most of those were relaxed by a learned potential and then loosely by DFT, which in a few left the potential's cell as it was.", "In our tests the cohesive energies of 22 transition metals missed by 0.4 eV per atom on average, and a compound carries its elements' errors in proportion.", "The states at the Fermi level are averaged over about 0.1 eV.", "A label such as La1 counts that element's sites, in the structure's order.", "The formation energy is relative to double hcp La, fcc Pd (ferromagnetic in r²SCAN, unlike the real metal; the moments lower that metal by about 10 meV per Pd atom) and grey Sn.", "Our list of phases has no other structure of this formula, so none was compared.", "r²SCAN puts grey tin, the reference for Sn, about 0.1 eV per atom too far below white tin, the metal (against the real difference in Mehl et al., arXiv:2010.07168). So a metal's formation energy can be about 0.1 eV too high for each Sn atom, as our fit to measured intermetallics also finds, with a wide scatter. That changes its energy above the hull only where elemental Sn is a competing phase."], "structure": {"cell": {"a": 20.256, "b": 5.248, "c": 7.08, "beta": 107.09}, "sites": [["La", "4i", 0.0889, 0, 0.4572], ["La", "4i", 0.1505, 0, 0.9889], ["La", "4i", 0.2828, 0, 0.6921], ["La", "4i", 0.486, 0, 0.21], ["Pd", "2a", 0, 0, 0], ["Sn", "4i", 0.3231, 0, 0.2645]], "relaxed_in": "r²SCAN", "before_relaxation": {"source": "a calculated one from the Alexandria database", "space_group": "C2/m", "cell": {"a": 20.028, "b": 5.252, "c": 7.097, "beta": 106.46}, "sites": [["La", "4i", 0.09, 0, 0.4629], ["La", "4i", 0.15, 0, 0.9884], ["La", "4i", 0.2855, 0, 0.691], ["La", "4i", 0.4864, 0, 0.2162], ["Pd", "2a", 0, 0, 0], ["Sn", "4i", 0.3212, 0, 0.2588]]}}, "values": {"formation_energy_eV_per_atom": -0.523, "energy_above_hull_meV_per_atom": 44, "cohesive_energy_eV_per_atom": 4.35, "band_gap_eV": 0.0, "states_at_fermi_level_per_eV_per_atom": 0.92, "unenhanced_sommerfeld_coefficient_mJ_per_K2_per_mol_of_atoms": 2.17, "density_g_per_cm3": 6.72, "volume_Å3_per_atom": 32.7, "magnetic_order": "none", "formation_energy_with_spin_orbit_eV_per_atom": -0.523, "band_gap_with_spin_orbit_eV": 0.0, "states_at_fermi_level_with_spin_orbit_per_eV_per_atom": 0.92, "dimensions_of_bonding": 3, "is_polar": false, "nearest_neighbours_Å": {"La–Pd": 3.07, "La–Sn": 3.31}, "neighbours": {"La1": "1 Pd at 3.21 Å, 2 Sn at 3.45 Å and 10 La at 3.49 to 4.10 Å", "La2": "1 Pd at 3.07 Å, 3 Sn (2 at 3.31 and 1 at 3.47 Å) and 7 La at 3.47 to 3.87 Å", "La3": "4 Sn (1 at 3.36, 2 at 3.46 and 1 at 3.89 Å) and 8 La at 3.47 to 4.05 Å", "La4": "2 Pd at 3.07 Å, 8 La at 3.19 to 4.10 Å and 1 Sn at 3.43 Å", "Pd": "8 La (6 at 3.07 and 2 at 3.21 Å) [cube]", "Sn": "10 La (9 at 3.31 to 3.47 and 1 at 3.89 Å) [1 more La at 4.51 Å]"}, "lowest_mixture_of_other_formulas": [{"formula": "La3Sn", "space_group": "Pm-3m", "share_of_atoms": 0.636, "formation_energy_eV_per_atom": -0.556, "structure_is_from": "the Materials Project"}, {"formula": "La7Pd3", "space_group": "P6_3mc", "share_of_atoms": 0.303, "formation_energy_eV_per_atom": -0.534, "structure_is_from": "the Materials Project"}, {"formula": "La5Sn3", "space_group": "P6_3/mcm", "share_of_atoms": 0.061, "formation_energy_eV_per_atom": -0.832, "structure_is_from": "the Materials Project"}], "energy_above_that_mixture_meV_per_atom": 44}, "notes_on_the_results": {"notes": ["DFT reaches this structure both by itself and after a learned potential has taken the relaxation's first steps. No distortion of lower symmetry was looked for, except any that an order of spins or orbitals brings, so the crystal may be unstable against one.", "No lower state came from starting with parallel or opposed spins."]}, "run_times": {"relaxation_and_ground_state": ["The learned potential PET-MAD, first guess at the structure, which DFT may not use (11 atoms): 22 s on 4 vCPUs (AMD EPYC).", "r²SCAN single point, 5 runs (11 atoms): from 17 s (120 k-points, light settings) to 46 s (36 k-points, spin-polarised) on 4 vCPUs (AMD EPYC), summing to 2.5 min.", "r²SCAN single point, 18 runs: from 16 s (11 atoms, 120 k-points, spin-polarised, light settings) to 56 s (22 atoms, 60 k-points, spin-polarised, light settings) on 16 vCPUs, summing to 8.7 min.", "r²SCAN relaxation, 4 runs (11 atoms): from 13 s (120 k-points, 2 steps) to 2.5 min (144 k-points, spin-polarised, 12 steps) on 16 vCPUs (AMD EPYC), summing to 5.0 min.", "r²SCAN single point with band energies (11 atoms, 120 k-points, bands at 180 k-points): 28 s on 16 vCPUs (AMD EPYC).", "r²SCAN single point with density of states (11 atoms, 48 k-points, 384-point k-mesh for the density of states): 20 s on 16 vCPUs (AMD EPYC).", "r²SCAN+SOC single point with density of states (11 atoms, 48 k-points, 384-point k-mesh for the density of states): 83 s on 16 vCPUs (AMD EPYC).", "Together these used 4.4 vCPU-hours."]}}